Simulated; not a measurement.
{"formula": "CaAu4Ga2Al", "space_group": "R-3m", "property": "plasma frequency and Fermi velocity", "method": {"name": "r²SCAN", "program": "The DFT code and BoltzTraP2 26.3.1", "known_error": "In our tests on 28 metals, its plasma frequencies missed the measured ones by 13% in the median and were mostly too high, most of all in the magnets Fe and FeSn, at 1.7 and 2.6 times the measured."}, "notes": ["BoltzTraP2 interpolated the bands from 438 irreducible k-points. The sums over the Fermi surface are at 300 K, without spin–orbit coupling. The plasma frequency is Drude's, unscreened. All electrons are taken to have one mean free path λ, which isn't calculated. Correlations that make electrons heavier are left out."], "structure": {"cell": {"a": 4.418, "c": 27.247}, "sites": [["Ca", "3a", 0, 0, 0], ["Au", "6c", 0, 0, 0.1389], ["Au", "6c", 0, 0, 0.4036], ["Ga", "6c", 0, 0, 0.2576], ["Al", "3b", 0, 0, 0.5]], "relaxed_in": "r²SCAN", "starting_structure": "a calculated one from the Alexandria database"}, "values": {"plasma_frequency_eV": 5.96, "rms_fermi_velocity_1e5_m_per_s": 9.43, "resistivity_times_mean_free_path_1e-16_ohm_m2": 13.9, "lowest_plasma_frequency_eV": 3.24, "highest_plasma_frequency_eV": 6.93, "resistivity_times_mean_free_path_along_best_axis_1e-16_ohm_m2": 10.6, "resistivity_times_mean_free_path_along_worst_axis_1e-16_ohm_m2": 36.2}, "ground_state": {"method": "r²SCAN", "program": "dft", "energy_above_hull_meV_per_atom": 85, "magnetic_order": "none"}, "notes_on_the_results": {"notes": ["The plasma frequency is 6.93 eV in the ab plane and 3.24 along c, with a root mean square of 5.96. On their own k-mesh, these sums have 0.29 states per eV and atom at the Fermi level.", "The resistivity times λ is 10.6 × 10⁻¹⁶ Ω m² in the ab plane and 36.2 along c, with a harmonic mean of 13.9."]}, "run_times": {"this_property": ["r²SCAN single point with band energies (8 atoms, 392 k-points, bands at 66 k-points): 19 s on 4 vCPUs (AMD EPYC).", "r²SCAN single point with band energies, 4 runs (8 atoms, 392 k-points): from 9 s (bands at 144 k-points) to 15 s (bands at 320 k-points) on 16 vCPUs, summing to 52 s.", "BoltzTraP2, band interpolation and Boltzmann transport, 3 runs (8 atoms, 5 bands): from 14 s (66 irreducible k-points) to 21 s (438 irreducible k-points) on 4 vCPUs (AMD EPYC), summing to 52 s.", "Together these used 19 vCPU-minutes."]}}